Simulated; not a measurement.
{"formula": "Tb3Ru2Ge3", "space_group": "Cmcm", "property": "optical response and colour of a metal", "method": {"name": "r²SCAN", "program": "our DFT code", "known_error": "In our tests on 21 metals, its reflectance near 633 nm missed the measured one by 4 percentage points in the median, but by 19 to 28 in copper, TiN and AuAl₂, and in an earlier test by 38 in VN."}, "notes": ["The spectrum is that of independent particles, without local fields or spin–orbit coupling. The free electrons' damping isn't calculated, but taken as 0.1 eV. The transitions between bands are smeared by 0.1 eV, and their lifetimes, which would smooth peaks and dips, are left out.", "A reflectance is a flat surface's at normal incidence, and the colour is that of its mirror reflection in daylight. They and ε are means over polarisations. The film is free-standing and has that mean ε, and the sunlight is AM1.5G. The sphere is far smaller than the wavelength, and a value for a range is a mean over photon energy.", "The 4f electrons of Tb are held in the core, so every transition from or to them is missing.", "The lowest plasmon is taken as the first energy at which ε₁ rises through zero with an ε₂ under 2, or under 5 if that zero is sharp. The strongest peak of energy loss can lie far higher. Over 8 eV ε₁ often grazes zero, so the plasmon can be many eV wide, and another zero could have counted. Its energy hasn't been tested against measurement.", "The remaining notes are on the crystal's structure and ground state.", "Tb is calculated as trivalent, with its 4f electrons held in the core, so their moment and levels are left out. Its PAW file is pslibrary's, regenerated with an added f projector that was set by agreement with VASP."], "structure": {"cell": {"a": 4.248, "b": 10.872, "c": 13.965}, "sites": [["Tb", "4c", 0, 0.1457, 0.25], ["Tb", "8f", 0, 0.4206, 0.1126], ["Ru", "8f", 0, 0.286, 0.5817], ["Ge", "4c", 0, 0.8339, 0.25], ["Ge", "8f", 0, 0.118, 0.0405]], "relaxed_in": "r²SCAN", "starting_structure": "a calculated one from the Materials Project"}, "values": {"unscreened_plasma_energy_of_free_electrons_eV": 2.17, "least_unscreened_plasma_energy_over_polarisations_eV": 1.74, "polarisation_of_plasmon_and_onset": "along a", "lowest_plasmon_eV": 16.65, "interband_onset_eV": null, "reflectance_percent": {"450 nm": 43, "550 nm": 43, "633 nm": 44, "650 nm": 45}, "permittivity_at_633_nm": {"ε1": 4.1, "ε2": 15}, "interband_ε2": {"0.5 eV": 18, "0.75 eV": 28, "1 eV": 32, "1.25 eV": 26, "1.5 eV": 22, "2 eV": 14, "3 eV": 13, "5 eV": 8.9}, "colour_CIELAB": {"L*": 71, "a*": 2, "b*": 0, "C*": 2}, "sunlight_absorbed_by_an_opaque_piece_percent": 51, "daylight_through_a_10_nm_film_percent": 32, "width_of_hyperbolic_range_eV": 0.0, "absorption_of_a_small_sphere_in_water_um2_per_um3": {"400 to 700 nm": 14, "700 to 1350 nm": 5.5}, "mean_interband_ε2_from_800_to_2500_nm": 26}, "ground_state": {"method": "r²SCAN", "program": "our DFT code", "energy_above_hull_meV_per_atom": 18, "magnetic_order_without_4f_moments": "none"}, "notes_on_the_results": {"notes": ["The free electrons' plasma energy is 2.17 eV (2.7 along a, 1.7 along b and 1.9 along c). The plasmon is given for light polarised along a, where the crystal conducts best. That polarisation's ε₁ first rises through zero at 0.40 eV, but with an ε₂ of 30 that is too damped to count as a plasmon. The lowest zero that is sharp, or has little loss, is the plasmon at 16.65 eV.", "Up to 8 eV, the mean ε₂ of the transitions between bands has a local peak of 32 at 1.0 eV. For light polarised along a, the ε₂ of the transitions between bands is already over 1 at 0.3 eV, the lowest energy that is looked at, so no onset is given. A clear window, in which it stays under 1 just above the plasmon, is looked for only where the plasmon lies under 5 eV.", "At 633 nm, by axis, ε is 3.2 + 18i along a, 6.8 + 12i along b and 2.4 + 14i along c. Depending on the polarisation, it reflects 49% along a, 39% along b and 45% along c, a contrast of 10 points.", "The absorption of a small sphere of it in water has no strong, clear peak between 0.5 and 5 eV, but rises to 44 μm² per μm³ by 5 eV. The sphere's plasmon needs ε₁ near −3.5 and a small ε₂.", "From 6.14 eV to 6.96 eV, ε₁ is negative for one polarisation and positive for another, and that is the widest of several such stretches. But to count as hyperbolic it has to be larger in size than ε₂ in both, and no such range is 0.05 eV wide. Within that stretch it comes nearest at 6.48 eV, where ε is 0.02 + 7.7i along a, 0.43 + 7.0i along b and −0.77 + 7.1i along c."]}, "run_times": {"this_property": ["Our DFT code, r²SCAN single point with independent-particle optics (16 atoms, 192 k-points, 143 empty bands): 75 min on 4 vCPUs (AMD EPYC)."]}}